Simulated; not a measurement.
{"formula": "Y3Pd4In7", "space_group": "C2/m", "property": "orbital make-up of the electronic states", "method": {"name": "r²SCAN, with Löwdin's projections of the states", "program": "our DFT code", "known_error": "In our tests on 61 crystals, our DFT code and VASP agreed within 0.05 eV on a centre and 1 point on a share nine times in ten, but another choice of orbitals often changes a share by 10 to 60% of itself, and typically moves a centre by 0.1 eV, or by 0.3 for an early metal's d and 0.7 for a metal's p."}, "notes": ["Our DFT code projects the states on free atoms' orbitals, made orthogonal by Löwdin's method, and our own script averages over energy, so counts and shares are approximate.", "A shell's centre is the mean energy of the middle 80% of its filled states, over all its element's atoms, and its marks are the means around their 10% and 90% points. Its count includes its share of the bonds, so a formally empty shell has one too.", "Energies are from the Fermi level, and states are counted down to −12 eV, or −17 for Y 4d, In 5s and In 5p. A shell may have gaps between its marks, so its centre is a mean and needn't be a level. Weight in a distant band can pull a mark far out, and the centre too.", "Densities of states are of both spins, and are converged to about 5%, except beside narrow peaks and in dips. Those at the Fermi level are averaged over about 0.1 eV, so beside a steep edge they take in its tail.", "The rest of the states lies in shells that aren't named, such as most elements' outer s, or in no orbital, as between the atoms. Most metals' empty p shells aren't projected on, so their neighbours' counts and shares take in part of that weight.", "The d shell of Y is wide enough to take in part of the neighbours' states, so its weight in the filled states and at the Fermi level can be too high.", "These states are calculated without spin–orbit coupling, which would split In 5p."], "values": {"filled_shells": {"Y 4d": {"electrons_per_atom": 1.9, "centre_eV": -2.19, "lower_mark_eV": -6.0, "upper_mark_eV": -0.3}, "Pd 4d": {"electrons_per_atom": 9.3, "centre_eV": -3.31, "lower_mark_eV": -4.4, "upper_mark_eV": -2.1}, "In 5s": {"electrons_per_atom": 1.1, "centre_eV": -5.96, "lower_mark_eV": -8.5, "upper_mark_eV": -1.7}, "In 5p": {"electrons_per_atom": 2.2, "centre_eV": -2.98, "lower_mark_eV": -6.9, "upper_mark_eV": -0.5}}, "states_at_the_fermi_level_per_eV_per_atom": 0.43, "mean_states_per_eV_per_atom_in_ranges_from_the_fermi_level": {"−1.5 to 0 eV": 0.51, "−0.3 to 0 eV": 0.49, "0 to 0.3 eV": 0.44, "0 to 1.5 eV": 0.44}, "shares_at_the_fermi_level_percent": {"In 5p": 42, "Y 4d": 35, "Pd 4d": 11, "In 5s": 5, "the rest": 7}, "states_at_the_fermi_level_per_eV_per_atom_of_its_element": {"Y 4d": 0.69, "Pd 4d": 0.17, "In 5s": 0.044, "In 5p": 0.36}}, "structure": {"cell": {"a": 16.651, "b": 4.426, "c": 10.118, "beta": 124.96}, "sites": [["Y", "2a", 0, 0, 0], ["Y", "4i", 0.3067, 0, 0.2998], ["Pd", "4i", 0.119, 0, 0.8366], ["Pd", "4i", 0.3383, 0, 0.7294], ["In", "2c", 0, 0, 0.5], ["In", "4i", 0.1606, 0, 0.4263], ["In", "4i", 0.3178, 0, 0.9712], ["In", "4i", 0.4945, 0, 0.7123]], "relaxed_in": "r²SCAN", "starting_structure": "a calculated one from the Alexandria database"}, "ground_state": {"method": "r²SCAN", "program": "our DFT code", "energy_above_hull_meV_per_atom": 48, "magnetic_order": "none"}, "notes_on_the_results": {"notes": ["Within 1.5 eV of the Fermi level the density of states, per eV and atom and averaged over about 0.1 eV, is highest (0.54) at −0.85 eV. Within 1.5 eV of the Fermi level it is lowest (0.40) at +0.65 eV."]}, "run_times": {"this_property": ["Our DFT code, r²SCAN single point with density of states (14 atoms, 9×9×9 k-mesh, 16×16×16 k-mesh for the density of states): 3.9 min on 16 vCPUs (AMD EPYC)."]}}